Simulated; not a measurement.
{"formula": "CsNaV2Cl8", "space_group": "R-3", "property": "band gap", "method": {"name": "HSE06, without phonons or spin–orbit coupling", "program": "dft", "known_error": "In our tests on 44 magnetic insulators of 3d metals, HSE06 missed the measured gap, mostly an edge of absorption, by 0.7 eV on average, and was usually too wide."}, "notes": ["Excitations within a partly filled d shell can absorb light far below this gap.", "Coordinates of k are in the reciprocal axes of the conventional cell.", "The remaining notes are on the crystal's structure and ground state.", "r²SCAN+U+rVV10 can choose the wrong magnetic order, or give one to a crystal that really has none."], "caution": "The crystal's structure or ground state is in some doubt; see the notes after the results.", "structure": {"cell": {"a": 6.509, "c": 27.533}, "sites": [["Cs", "3a", 0, 0, 0], ["Na", "3b", 0, 0, 0.5], ["V", "6c", 0, 0, 0.2483], ["Cl", "6c", 0, 0, 0.3293], ["Cl", "18f", 0.0171, 0.338, 0.775]], "relaxed_in": "r²SCAN+U+rVV10 (U = 1 eV on V)", "starting_structure": "a calculated one from the Alexandria database"}, "values": {"band_gap_eV": 3.54, "gap_type": "direct", "valence_top_at": "zone-boundary point k = (0, 0.5, 1)", "conduction_bottom_at": "zone-boundary point k = (0, 0.5, 1)", "least_direct_gap_eV": 3.54, "sizes_of_the_largest_moments_within_atomic_spheres_μB": {"V": 1.66}}, "ground_state": {"method": "r²SCAN+U+rVV10", "program": "dft", "energy_above_hull_meV_per_atom": 82, "band_gap_eV": 2.26, "magnetic_order": "ferromagnetic", "kind_of_order_is_decided_in_this_method": false}, "notes_on_the_results": {"notes": ["Both edges belong to the majority spin.", "The conduction bands are as low at a point near k = (0.03, 0.44, 1.42), to within 0.01 eV.", "The remaining notes are on the crystal's structure and ground state.", "The magnetic order is undecided, since the lowest states are too close to rank with confidence.", "The gap depends on the order: in r²SCAN+U+rVV10 and on the same k-points, another state, with opposed spins and no net moment, has a gap that is 0.05 eV wider."]}, "run_times": {"this_property": ["HSE06 single point with band energies (12 atoms, 25 k-points, bands at 4 k-points, spin-polarised): 63 s on 16 vCPUs (Intel Xeon)."]}}